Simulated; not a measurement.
{"formula": "MoPd4Pt5", "space_group": "P4/mmm", "property": "Bader charges", "method": {"name": "r²SCAN, with Bader's analysis of the density", "program": "our DFT code", "known_error": "In our tests on over 100 crystals, our DFT code's and VASP's mean charges of an element differed by 0.01 e in the median, and by about 0.3 e at most, in perchlorates, where our DFT code's match a calculation with all the electrons."}, "notes": ["Sites are numbered by element in the order of the structure's list, and are given only where an element's atoms differ by 0.05 e or more.", "A Bader charge is not an oxidation state: in a salt it's usually smaller, and in an alloy it also counts how the atoms share the space.", "Our own script averages the atoms' charges, and gives any maximum of the density on a bond between two like atoms of a non-metal or metalloid to those atoms.", "Electrons between the atoms, as in an electride, count as an atom's unless the density has a maximum there.", "The values leave out spin–orbit coupling."], "structure": {"cell": {"a": 2.76, "c": 19.794}, "sites": [["Mo", "1a", 0, 0, 0], ["Pd", "2g", 0, 0, 0.2007], ["Pd", "2g", 0, 0, 0.4009], ["Pt", "1d", 0.5, 0.5, 0.5], ["Pt", "2h", 0.5, 0.5, 0.0964], ["Pt", "2h", 0.5, 0.5, 0.3014]], "relaxed_in": "r²SCAN", "starting_structure": "a calculated one from the Alexandria database"}, "values": {"mean_charges_e": {"Mo": 0.98, "Pd": 0.11, "Pt": -0.28}, "charges_of_unlike_sites_e": {"Pd1": 0.07, "Pd2": 0.14, "Pt1": -0.13, "Pt2": -0.5, "Pt3": -0.14}, "mean_basin_volumes_Å3": {"Mo": 12.4, "Pd": 14.1, "Pt": 16.4}}, "ground_state": {"method": "r²SCAN", "program": "our DFT code", "energy_above_hull_meV_per_atom": 25, "magnetic_order": "none"}, "run_times": {"this_property": ["Our DFT code, r²SCAN single point with Bader charges (10 atoms, 676 k-points): 30 s on 4 vCPUs (AMD EPYC)."]}}